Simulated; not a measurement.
{"formula": "LiMnRuO6", "space_group": "C2", "property": "band gap", "method": {"name": "HSE06, without phonons or spin–orbit coupling", "program": "dft", "known_error": "In our tests on 44 magnetic insulators of 3d metals, HSE06 missed the measured gap, mostly an edge of absorption, by 0.7 eV on average, and was usually too wide."}, "notes": ["Whether the gap is direct is judged in the zone of the magnetic cell, which is twice as large as the crystal's primitive cell and folds its bands.", "The remaining notes are on the crystal's structure and ground state.", "r²SCAN can choose the wrong magnetic order, or give one to a crystal that really has none."], "caution": "Some of these results are doubtful; see the notes after them.", "values": {"band_gap_eV": 1.58, "gap_type": "direct", "least_direct_gap_eV": 1.58}, "structure": {"cell": {"a": 4.903, "b": 8.833, "c": 4.967, "beta": 104.84}, "sites": [["Li", "2a", 0, 0, 0], ["Mn", "2b", 0, 0.4547, 0.5], ["Ru", "2b", 0, 0.7817, 0.5], ["O", "4c", 0.1896, 0.6172, 0.706], ["O", "4c", 0.239, 0.8255, 0.2735], ["O", "4c", 0.2503, 0.4251, 0.2801]], "relaxed_in": "r²SCAN", "starting_structure": "a calculated one from the Open Quantum Materials Database"}, "ground_state": {"method": "r²SCAN", "program": "dft", "energy_above_hull_meV_per_atom": 170, "band_gap_eV": 0.31, "magnetic_order": "antiferromagnetic"}, "notes_on_the_results": {"notes": ["HSE06 can hold up moments and open a false gap in a compound of a 4d or 5d metal that is really a metal, as many ruthenates and molybdates are.", "The remaining notes are on the crystal's structure and ground state.", "Started from a learned potential's guess instead, DFT relaxes the crystal into another form, with space group P312 and 10.49 Å³ per atom, which is 9 meV per atom lower, and which the energy above the hull doesn't count.", "In its magnetic order, a distortion strains the crystal by up to 0.4% and shifts atoms by up to 0.03 Å, which is averaged out in the structure that is given.", "The ground state leaves out spin–orbit coupling, which is strong on Ru, and can change or remove the moments, and with them the order and any gap."]}, "run_times": {"this_property": ["HSE06 single point with band energies (18 atoms, 48 k-points, bands at 6 k-points, spin-polarised): 83 s on 16 vCPUs (Intel Xeon)."]}}